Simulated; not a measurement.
{"formula": "FeCo7Ir2", "space_group": "P-1", "property": "plasma frequency and Fermi velocity", "method": {"name": "r²SCAN", "program": "The DFT code and BoltzTraP2 26.3.1", "known_error": "In our tests on 28 metals, its plasma frequencies missed the measured ones by 13% in the median and were mostly too high, most of all in the magnets Fe and FeSn, at 1.7 and 2.6 times the measured."}, "notes": ["BoltzTraP2 interpolated the bands from 7697 irreducible k-points. The sums over the Fermi surface are at 300 K, without spin–orbit coupling. The plasma frequency is Drude's, unscreened. All electrons are taken to have one mean free path λ, which isn't calculated. Correlations that make electrons heavier are left out.", "These are the figures of the magnetic order that is given, and can change much with that order.", "The remaining notes are on the crystal's structure and ground state.", "r²SCAN puts the magnetic metals Cr, Fe and Co too low in energy beside many of their compounds, so one that has been made can seem unstable, most of all where that element is among its competing phases.", "r²SCAN can give a metal moments that are too large, or that the real one lacks, and can choose the wrong order."], "values": {"plasma_frequency_eV": 4.51, "rms_fermi_velocity_1e5_m_per_s": 3.79, "resistivity_times_mean_free_path_1e-16_ohm_m2": 11.2, "lowest_plasma_frequency_eV": 3.97, "highest_plasma_frequency_eV": 5.2, "resistivity_times_mean_free_path_along_best_axis_1e-16_ohm_m2": 9.31, "resistivity_times_mean_free_path_along_worst_axis_1e-16_ohm_m2": 12.7, "spin_polarisation_of_current_percent": 38}, "structure": {"cell": {"a": 4.43, "b": 4.429, "c": 6.787, "alpha": 70.94, "beta": 71.06, "gamma": 80.34}, "sites": [["Fe", "1a", 0, 0, 0], ["Co", "1h", 0.5, 0.5, 0.5], ["Co", "2i", 0.2086, 0.9974, 0.5988], ["Co", "2i", 0.3053, 0.4989, 0.8982], ["Co", "2i", 0.405, 0.9999, 0.2004], ["Ir", "2i", 0.102, 0.4967, 0.2957]], "relaxed_in": "r²SCAN", "starting_structure": "a calculated one from the Alexandria database"}, "ground_state": {"method": "r²SCAN", "program": "dft", "energy_above_hull_meV_per_atom": 52, "magnetic_order": "ferromagnetic"}, "notes_on_the_results": {"notes": ["The plasma frequency is 5.20 eV at 2° from a, 4.28 at 16° from b and 3.97 at 13° from the normal to the ab plane, with a root mean square of 4.51.", "The resistivity times λ is 9.31 × 10⁻¹⁶ Ω m² at 13° from a, 12.3 at 14° from [1−1−1] and 12.7 at 17° from [11−1], with a harmonic mean of 11.2.", "The mean plasma frequency is 3.75 eV for the majority spin and 2.51 eV for the minority spin, which add in squares. In these sums the two spins have 0.14 and 0.51 states per eV and atom, with root-mean-square velocities of 6.80 and 2.38 × 10⁵ m/s. With one relaxation time, the current's spin polarisation is 38%, in favour of the majority spin."]}, "run_times": {"this_property": ["r²SCAN single point with band energies, 35 runs (10 atoms, 847 k-points, spin-polarised): from 51 s (bands at 366 k-points) to 2.4 min (bands at 367 k-points) on 16 vCPUs, summing to 42 min.", "BoltzTraP2, band interpolation and Boltzmann transport, 3 runs (10 atoms, 17 bands): from 22 s (338 irreducible k-points) to 47 s (2,594 irreducible k-points) on 4 vCPUs (Intel Xeon), summing to 93 s.", "BoltzTraP2, band interpolation and Boltzmann transport (10 atoms, 17 bands, 7,697 irreducible k-points): 2.7 min on 32 vCPUs (AMD EPYC).", "Together these used 13 vCPU-hours."]}}